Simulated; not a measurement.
{"formula": "Ca3Tm2UN6", "space_group": "C2/m", "property": "electric field gradients and quadrupole couplings", "method": {"name": "r²SCAN", "program": "our DFT code", "known_error": "In our tests on 74 crystals, 83 quadrupole couplings of various elements lay typically 10% from the measured ones, and within 25% four times in five, though small ones can be far off."}, "notes": ["The gradients are for atoms at rest. Vzz is the tensor's principal value of largest size. A coupling is the size of eQVzz/h, for the isotope's tabulated quadrupole moment Q (Stone, IAEA, INDC(NDS)-0833, 2021). A site's number counts its element's sites in the structure's order. The gradients are calculated with harder PAW data than usual, which can change the gradients at elements other than U by about a tenth.", "Spin–orbit coupling is left out, which can move the gradients at and beside U. In our tests it moved some heavy elements' by next to nothing, and Bi's in Bi₂Se₃ by over half.", "Any hyperfine field from the 4f moments of Tm is left out.", "The remaining notes are on the crystal's structure and ground state.", "Tm is calculated as trivalent, with its 4f electrons held in the core, so their moment and levels are left out. Its PAW file is pslibrary's, regenerated with an added f projector that was set by agreement with VASP.", "Tm's empty 4f level may really lie below the conduction band, and narrow the gap.", "In our tests against measurement, r²SCAN bound U₂N₃ too strongly, by 0.12 to 0.15 eV per atom, though it had UN's formation energy right.", "The gap in r²SCAN is typically 20 to 30% too narrow, by our tests.", "With spin–orbit coupling a gap in r²SCAN is usually too narrow, so it needn't be nearer the real one than the gap without.", "The ground state's values with spin–orbit coupling are our DFT code's without it, plus the changes that VASP finds in r²SCAN, since our DFT code can't add it with our PAW files that hold 4f electrons in the core."], "caution": "Some of these results are doubtful; see the notes after them.", "values": {"sites": {"Ca1": {"Vzz_1e21_V_per_m2": -3.15, "asymmetry": 0.88, "isotope": "43Ca", "quadrupole_coupling_size_MHz": 3.11, "highest_NQR_line_MHz": 0.611}, "Ca2": {"Vzz_1e21_V_per_m2": -2.3, "asymmetry": 0.05, "isotope": "43Ca", "quadrupole_coupling_size_MHz": 2.27, "highest_NQR_line_MHz": 0.486}, "Tm": {"Vzz_1e21_V_per_m2": null}, "U": {"Vzz_1e21_V_per_m2": 19.7, "asymmetry": 0.04, "Vzz_axis": "at 55° to its shortest bond (to N)"}, "N1": {"Vzz_1e21_V_per_m2": -0.46, "asymmetry": 0.35, "isotope": "14N", "quadrupole_coupling_size_MHz": 0.228, "highest_NQR_line_MHz": 0.191}, "N2": {"Vzz_1e21_V_per_m2": -0.46, "asymmetry": 0.55, "isotope": "14N", "quadrupole_coupling_size_MHz": 0.226, "highest_NQR_line_MHz": 0.201}}}, "structure": {"cell": {"a": 5.931, "b": 10.278, "c": 5.994, "beta": 109.27}, "sites": [["Ca", "2a", 0, 0, 0], ["Ca", "4g", 0, 0.3318, 0], ["Tm", "4h", 0, 0.1667, 0.5], ["U", "2d", 0, 0.5, 0.5], ["N", "4i", 0.2596, 0, 0.7143], ["N", "8j", 0.23, 0.3428, 0.7188]], "relaxed_in": "r²SCAN", "starting_structure": "a calculated one from the Alexandria database"}, "ground_state": {"method": "r²SCAN", "program": "our DFT code", "energy_above_hull_meV_per_atom": 0, "magnetic_order_without_4f_moments": "none"}, "notes_on_the_results": {"notes": ["In 10²¹ V/m², Vzz comes out as +10.7 (asymmetry 0.01) at Tm. That isn't given as a value, since the 4f electrons are frozen as a round shell, which leaves out their own gradient.", "Where the asymmetry is near 1, Vzz's sign and axis say little.", "The remaining notes are on the crystal's structure and ground state.", "The ground state's band edges weren't searched for again with spin–orbit coupling, so its gap with that may be too wide."]}, "run_times": {"this_property": ["Our DFT code, r²SCAN single point with electric field gradients (12 atoms, 240 k-points, 800 eV cutoff): 82 s on 4 vCPUs (Intel Xeon)."]}}